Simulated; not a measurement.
{"formula": "NaBa3NpO6", "space_group": "R-3c", "property": "band gap", "method": {"name": "HSE06, without phonons or spin–orbit coupling", "program": "dft", "known_error": "We have no test on such magnets, and in our tests on four magnetic dioxides of actinides HSE06 missed the measured gap by 0.3 eV on average."}, "notes": ["Spin–orbit coupling, which is left out, splits a partly filled f shell, and may change this gap markedly.", "Coordinates of k are in the reciprocal axes of the conventional cell.", "The remaining notes are on the crystal's structure and ground state.", "A partly filled 5f shell has several states in r²SCAN, and a calculation can end in one that is up to 0.1 eV per atom above the lowest, with another gap and another ranking of the magnetic orders.", "The ground state's moments on neptunium are the spins alone, without the orbital moments that spin–orbit coupling brings. The real moments on neptunium, and their order, may be quite different, or they may vanish.", "r²SCAN puts the filled 5f levels of neptunium too high and the empty ones too low, so the real gap may be much wider than r²SCAN's, as it was by 1.5 to 2 eV in our tests of three dioxides.", "r²SCAN can choose the wrong magnetic order, or give one to a crystal that really has none."], "caution": "The crystal's structure or ground state is in some doubt; see the notes after the results.", "values": {"band_gap_eV": 3.09, "gap_type": "direct", "valence_top_at": "zone-boundary point k = (0.5, 0.5, 0)", "conduction_bottom_at": "zone-boundary point k = (0.5, 0.5, 0)", "least_direct_gap_eV": 3.09, "band_gap_with_spin_orbit_eV": null}, "structure": {"cell": {"a": 10.573, "c": 12.151}, "sites": [["Na", "6a", 0, 0, 0.25], ["Ba", "18e", 0.347, 0, 0.25], ["Np", "6b", 0, 0, 0], ["O", "36f", 0.0265, 0.1784, 0.3981]], "relaxed_in": "r²SCAN", "starting_structure": "a guess, made by putting other elements into another crystal's structure, and relaxing or resizing it with learned potentials"}, "ground_state": {"method": "r²SCAN", "program": "dft", "energy_above_hull_meV_per_atom": 0, "band_gap_eV": 1.07, "band_gap_with_spin_orbit_eV": 0.95, "magnetic_order": "ferromagnetic", "kind_of_order_is_decided_in_this_method": false}, "notes_on_the_results": {"notes": ["Both edges belong to the majority spin.", "HSE06 with spin–orbit coupling isn't set up here for magnets. The change that the coupling makes in r²SCAN would leave a gap of 2.97 eV, but what it does to this partly filled shell there needn't hold in HSE06.", "The remaining notes are on the crystal's structure and ground state.", "The magnetic order is undecided, since the lowest states are too close to rank with confidence.", "A distortion to a lower symmetry strains the crystal by up to 0.2% and shifts atoms by up to 0.02 Å, which is averaged out in the structure that is given."]}, "run_times": {"this_property": ["HSE06 single point, 2 runs (22 atoms, 16 k-points, spin-polarised): 15 to 19 min each on 16 vCPUs (Intel Xeon).", "PBEsol+U single point, 2 runs (22 atoms, 8 k-points, spin-polarised): 14 to 30 s each on 4 vCPUs (AMD EPYC).", "PBEsol+U search for the lowest filling of the orbitals (22 atoms, 8 k-points, spin-polarised, light settings): 65 s on 4 vCPUs (AMD EPYC).", "Together these used 9.1 vCPU-hours."]}}